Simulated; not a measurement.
{"formula": "Nb4Zn2C", "space_group": "Fd-3m", "property": "Bader charges", "method": {"name": "r²SCAN, with Bader's analysis of the density", "program": "our DFT code", "known_error": "In our tests on over 100 crystals, our DFT code's and VASP's mean charges of an element differed by 0.01 e in the median, and by about 0.3 e at most, in perchlorates, where our DFT code's match a calculation with all the electrons."}, "notes": ["Sites are numbered by element in the order of the structure's list, and are given only where an element's atoms differ by 0.05 e or more.", "A Bader charge is not an oxidation state: in a salt it's usually smaller, and in an alloy it also counts how the atoms share the space.", "Our own script averages the atoms' charges, and gives any maximum of the density on a bond between two like atoms of a non-metal or metalloid to those atoms.", "Electrons between the atoms, as in an electride, count as an atom's unless the density has a maximum there."], "values": {"mean_charges_e": {"Nb": 0.86, "Zn": -0.76, "C": -1.92}, "charges_of_unlike_sites_e": {"Nb1": 0.45, "Nb2": 1.0}, "mean_basin_volumes_Å3": {"Nb": 15.4, "Zn": 15.5, "C": 12.0}}, "structure": {"origin_choice": 2, "cell": {"a": 11.873}, "sites": [["Nb", "16c", 0, 0, 0], ["Nb", "48f", 0.4352, 0.125, 0.125], ["Zn", "32e", 0.2141, 0.2141, 0.2141], ["C", "16d", 0.5, 0.5, 0.5]], "relaxed_in": "r²SCAN", "starting_structure": "a calculated one from the Materials Project"}, "ground_state": {"method": "r²SCAN", "program": "our DFT code", "energy_above_hull_meV_per_atom": 74, "magnetic_order": "none"}, "run_times": {"this_property": ["Our DFT code, r²SCAN single point with Bader charges (28 atoms, 6×6×6 k-mesh): 23 s on 16 vCPUs (AMD EPYC)."]}}